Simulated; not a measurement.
{"formula": "Cs2GaBSe4", "space_group": "C2", "property": "spin–orbit splittings at the band edges", "method": {"name": "r²SCAN with spin–orbit coupling", "program": "dft", "known_error": "In our tests on 11 semiconductors with no atom heavier than tellurium, r²SCAN's split-off energies were typically 5% under the measured ones (in Carrier and Wei, arXiv:cond-mat/0403409), while its gaps are usually too narrow, and its spin splittings have had only one test against measurement (Sakano et al., arXiv:1205.3005)."}, "notes": ["The bands, and so the gap, were made self-consistent with spin–orbit coupling, with no atom moved.", "Coordinates of k are in the reciprocal axes of the conventional cell.", "The remaining notes are on the crystal's structure and ground state.", "The gap in r²SCAN+rVV10 is typically 20 to 30% too narrow, by our tests."], "values": {"r²SCAN_gap_without_the_coupling_eV": 2.73, "r²SCAN_gap_with_the_coupling_eV": 2.72, "valence_top_at": "near k = (0, 0.5, 0)", "conduction_bottom_at": "near k = (0.32, 0.02, 0.38)", "valence_spin_splitting_meV": 8, "conduction_spin_splitting_meV": 14}, "structure": {"cell": {"a": 7.351, "b": 12.436, "c": 5.966, "beta": 113.71}, "sites": [["Cs", "2a", 0, 0, 0], ["Cs", "2b", 0, 0.2834, 0.5], ["Ga", "2a", 0, 0.6426, 0], ["B", "2b", 0, 0.646, 0.5], ["Se", "4c", 0.1684, 0.7438, 0.8005], ["Se", "4c", 0.1698, 0.5465, 0.373]], "relaxed_in": "r²SCAN+rVV10", "starting_structure": "a calculated one from the Open Quantum Materials Database"}, "ground_state": {"method": "r²SCAN+rVV10", "program": "dft", "energy_above_hull_meV_per_atom": 51, "magnetic_order": "none"}, "notes_on_the_results": {"notes": ["Without the coupling, neither edge is a threefold level that lies clear of the other bands, so no split-off energy is given.", "Spins at the valence edge: the band's two branches lie 8.3 meV apart. The edge is a valley away from the k-points at which time reversal makes them meet, so it has no linear coefficient. Of such points the band comes nearest to the edge at Γ, 10 meV lower, near which its branches part by 2αk, with α of 0.06 eV Å roughly along [1 0 1], under 0.05 along [0 1 0], and next to nothing at right angles to both.", "Spins at the conduction edge: the band's two branches lie 14 meV apart, with their spins roughly along [3 0 1]. The edge is a valley away from the k-points at which time reversal makes them meet, so it has no linear coefficient. Of such points the band comes nearest to the edge at the zone-boundary point k = (0, 0, 0.5), 238 meV higher, near which its branches part by 2αk, with α of 0.05 eV Å roughly along [2 0 −3] and next to nothing across it."]}, "run_times": {"this_property": ["r²SCAN single point, 2 runs (8 atoms): 5 s (36 k-points) and 11 s (150 k-points) on 4 vCPUs (AMD EPYC).", "r²SCAN single point with band energies, 3 runs (8 atoms, 36 k-points): from 7 s (bands at 15 k-points) to 55 s (bands at 99 k-points) on 4 vCPUs, summing to 74 s.", "r²SCAN+SOC single point with band energies (8 atoms, 36 k-points, with a search for the band edges over many further k-points): 42 s on 16 vCPUs (Intel Xeon).", "Together these used 17 vCPU-minutes."]}}